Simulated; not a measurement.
{"material": "Au(001) on MgWO₄(−111) (wolframite structure)", "family": "metal films on oxides and halides", "design": {"metal": "Au(001)", "substrate": "MgWO4(-111)"}, "interface": "Au(001) on MgWO₄(−111) (wolframite structure)", "metal_structure": "fcc", "model": "A clean film on a clean face, at 0 K. It is strained to a common cell with at least six of its atoms to a layer, and never to a smaller one or a multiple of that, even where the two lattices match, so it usually meets the face at many different sites. The work of adhesion is the work to part them, or twice the metal's surface energy if that is less. The contact angle follows from it by the Young–Dupré equation.", "method": "r²SCAN+rVV10 with PAW at 450 eV, in the DFT code. The learned potential PET-MAD searched for the face's reconstruction and the film's placing, and DFT relaxed the lowest that it found, with the ceramic's lower half held and the film's outer layers rigid. There is no dipole correction. Each material's crystal and surface energy, and an insulator's band edges, were calculated once beforehand, and aren't among this design's timed runs.", "check_against_measurements": {"summary": "The work of adhesion was compared with published wetting, mostly read at second hand (Harding 1970, Ogino 1973, Li 1992, Gladkikh 2015, and others). Nearly all is of liquid drops, whose works were divided by 0.78, the median ratio of the liquids' measured tensions to the calculated surface energies. On 46 pairs, changes were 0.73 J/m² off, against 0.84 for predicting none, but changes of substrate alone were no better than predicting none, and Fe, Co and Ni on silica came out about 1 J/m² too low. So the least change is supported only for a change of metal. A single contact angle, fitted to all pairs, does better, at 0.60. Pairs that reacted in the laboratory were left out, though some are allowed here, such as Ti on MgO. The angle was not scored, and the height and the barrier are unchecked. Three pairs that were found later, on Y₂O₃ and BaTiO₃, were missed by 0.4 to 0.6 J/m², and leave those figures nearly as they are. Only 16 of the listed crystals were compared, so the rest are unchecked, as are films of Sb, Bi and compounds.", "properties": {"work of adhesion": {"bar": "missed, with an error in a change of 0.73 J/m² where at most 0.45 was allowed, and 73% of signs right where 80% were needed", "least_change_taken_as_resolved": "0.8 J/m²"}}, "failed": {"a work of adhesion's change between two substrates": "an error in a change of 0.68 J/m², against a bar of 0.45 and 0.60 for predicting no change"}}, "known_limit": "The work to part is the strained film's, while the metal's surface energy is the unstrained one. The contact angle, the cap on the work of adhesion and any interface energy therefore mix the two, and may be biased where the strain changes the film's area by over 5%, as it does in this cell. The size of that bias wasn't calculated.", "warnings": ["A barrier below about 1 eV may be no barrier at all, since r²SCAN's Fermi level stops near its own conduction edge, which lies up to 0.8 eV below HSE06's.", "There is no Hubbard U, and no spin unless the metal is a magnet, so electrons that pass to the oxide's cations are poorly described."], "work_of_adhesion_J_per_m2": 0.55, "work_to_part_J_per_m2": 0.55, "work_to_part_before_sides_relax_J_per_m2": 0.62, "work_to_part_by_PET_MAD_J_per_m2": 0.14, "given_back_as_sides_relax_J_per_m2": {"film": 0.02, "ceramic": 0.05}, "contact_angle_degrees": 127, "metal_surface_energy_J_per_m2": 1.39, "ceramic_surface_energy_mean_of_both_faces_J_per_m2": 1.1, "first_layer_above_highest_ceramic_atom_angstrom": 2.27, "first_layer_to_nearest_ceramic_atom": {"Au–O": {"least_angstrom": 2.4, "mean_angstrom": 2.85, "film_atoms": 10, "film_atoms_near_the_least": 5, "near_means_within_angstrom": 0.35}, "Au–Mg": {"least_angstrom": 3.26, "mean_angstrom": 3.83, "film_atoms": 10, "film_atoms_near_the_least": 2, "near_means_within_angstrom": 0.35}, "Au–W": {"least_angstrom": 3.27, "mean_angstrom": 3.84, "film_atoms": 10, "film_atoms_near_the_least": 2, "near_means_within_angstrom": 0.35}}, "in_the_top_angstrom_of_a_cell_of_the_bare_face": "5 O and 1 Mg", "area_angstrom2": 89.1, "film_principal_strains": [0.0471, 0.0125], "angle_as_laid_between_film_shortest_in_plane_bond_and_face_shortest_repeat_degrees": 26.4, "k_mesh": [4, 2, 1], "electron_barrier_with_HSE06_edges_eV": 0.93, "ceramic_HSE06_gap_on_its_mesh_eV": 4.88, "barrier_range_over_the_middle_atoms_eV": 1.29, "barrier_definition": "The bulk's HSE06 conduction edge, lined up on the electrostatic potential at the slab's middle atoms, less the slab's r²SCAN+rVV10 Fermi level. The range is the span of those atoms' line-ups. That span is between single sites of a thin, relaxed slab, and isn't the mean's error. In 173 test designs the innermost atoms alone moved the mean by at most about 0.25 eV.", "bulk_HSE06_and_r2SCAN_edges_seconds_on_16_CPUs": 31, "crystals": ["MgWO₄ is indexed in P2/c, with a = 4.668 Å, b = 5.663 Å, c = 4.911 Å, β = 90.5°, as DFT relaxed it. It started from the Crystallography Open Database's entry 9013903, which PET-MAD relaxed first."], "structure_relaxed_by_PET_MAD": {"cell_angstrom": [[6.748, 0.0, 0.0], [-0.344, 13.208, 0.0], [0.0, 0.0, 27.371]], "elements": ["O", "O", "O", "O", "O", "O", "Mg", "Mg", "W", "W", "O", "O", "O", "O", "W", "W", "Mg", "Mg", "O", "O", "O", "O", "O", "O", "O", "O", "O", "O", "O", "O", "Mg", "Mg", "W", "W", "O", "O", "O", "O", "W", "W", "Mg", "Mg", "O", "O", "O", "O", "O", "O", "O", "O", "O", "O", "O", "O", "Mg", "Mg", "W", "W", "O", "O", "O", "O", "W", "W", "Mg", "Mg", "O", "O", "O", "O", "O", "O", "Au", "Au", "Au", "Au", "Au", "Au", "Au", "Au", "Au", "Au", "Au", "Au", "Au", "Au", "Au", "Au", "Au", "Au", "Au", "Au", "Au", "Au", "Au", "Au", "Au", "Au", "Au", "Au", "Au", "Au", "Au", "Au", "Au", "Au", "Au", "Au", "Au", "Au", "Au", "Au"], "positions_angstrom": [[2.415, 5.964, 5.558], [5.617, 12.568, 5.558], [4.972, 5.843, 5.5], [1.426, 12.447, 5.5], [4.18, 1.388, 5.835], [0.634, 7.992, 5.835], [2.248, 1.281, 6.33], [5.45, 7.885, 6.33], [3.934, 4.795, 6.505], [0.388, 11.399, 6.505], [0.258, 1.796, 6.384], [3.46, 8.4, 6.384], [2.578, 3.505, 6.311], [5.78, 10.109, 6.311], [5.547, 0.702, 6.677], [2.001, 7.306, 6.677], [0.606, 3.83, 6.902], [3.808, 10.434, 6.902], [5.28, 3.82, 7.237], [1.734, 10.424, 7.237], [0.734, 5.784, 7.54], [3.936, 12.388, 7.54], [3.489, 5.909, 7.842], [-0.057, 12.513, 7.842], [2.526, 1.098, 8.379], [5.728, 7.702, 8.379], [5.215, 1.204, 8.526], [1.669, 7.808, 8.526], [0.784, 3.157, 8.833], [3.986, 9.761, 8.833], [5.518, 3.1, 9.286], [1.972, 9.704, 9.286], [0.371, 6.345, 9.321], [3.573, 12.949, 9.321], [3.503, 3.527, 9.45], [-0.043, 10.131, 9.45], [5.759, 5.211, 9.581], [2.213, 11.815, 9.581], [2.147, 2.377, 9.714], [5.349, 8.981, 9.715], [3.746, 5.638, 9.827], [0.197, 12.242, 9.823], [1.71, 5.58, 10.251], [4.911, 12.181, 10.249], [0.8, 0.926, 10.522], [4.007, 7.531, 10.531], [3.501, 1.029, 10.674], [-0.046, 7.633, 10.675], [5.751, 2.857, 11.23], [2.205, 9.458, 11.232], [1.748, 2.943, 11.505], [4.947, 9.552, 11.507], [3.966, 4.919, 11.878], [0.4, 11.52, 11.863], [1.891, 4.877, 12.165], [5.081, 11.488, 12.166], [0.482, 1.415, 12.34], [3.685, 8.038, 12.346], [-0.081, 5.223, 12.702], [3.106, 11.823, 12.693], [5.772, 0.337, 12.654], [2.236, 6.947, 12.655], [5.305, 3.932, 12.59], [1.744, 10.549, 12.578], [3.782, 0.821, 12.731], [0.239, 7.397, 12.728], [1.842, 0.71, 13.184], [5.042, 7.33, 13.199], [4.213, 2.801, 13.515], [0.695, 9.409, 13.541], [0.086, 2.768, 13.513], [3.283, 9.388, 13.524], [9.854, 16.609, 15.818], [7.207, 15.198, 15.899], [11.288, 13.798, 15.875], [8.443, 19.146, 15.796], [12.536, 17.92, 15.861], [9.843, 23.204, 15.847], [7.03, 21.707, 15.826], [11.11, 20.43, 15.892], [8.31, 25.726, 15.823], [12.436, 24.525, 15.836], [11.912, 15.872, 17.781], [9.283, 14.567, 17.782], [6.639, 13.237, 17.838], [10.498, 18.5, 17.838], [7.848, 17.187, 17.807], [11.796, 22.475, 17.8], [9.114, 21.176, 17.783], [6.465, 19.853, 17.84], [10.344, 25.09, 17.845], [7.698, 23.754, 17.779], [9.908, 16.532, 19.821], [7.243, 15.211, 19.821], [11.326, 13.891, 19.821], [8.49, 19.174, 19.821], [12.573, 17.853, 19.821], [9.736, 23.136, 19.821], [7.071, 21.815, 19.821], [11.154, 20.495, 19.821], [8.318, 25.778, 19.821], [12.401, 24.457, 19.821], [11.95, 15.872, 21.871], [9.285, 14.551, 21.871], [6.62, 13.23, 21.871], [10.531, 18.513, 21.871], [7.866, 17.193, 21.871], [11.778, 22.476, 21.871], [9.113, 21.155, 21.871], [6.448, 19.834, 21.871], [10.359, 25.117, 21.871], [7.695, 23.797, 21.871]]}, "structure_relaxed_by_DFT": {"cell_angstrom": [[6.748, 0.0, 0.0], [-0.344, 13.208, 0.0], [0.0, 0.0, 27.371]], "elements": ["O", "O", "O", "O", "O", "O", "Mg", "Mg", "W", "W", "O", "O", "O", "O", "W", "W", "Mg", "Mg", "O", "O", "O", "O", "O", "O", "O", "O", "O", "O", "O", "O", "Mg", "Mg", "W", "W", "O", "O", "O", "O", "W", "W", "Mg", "Mg", "O", "O", "O", "O", "O", "O", "O", "O", "O", "O", "O", "O", "Mg", "Mg", "W", "W", "O", "O", "O", "O", "W", "W", "Mg", "Mg", "O", "O", "O", "O", "O", "O", "Au", "Au", "Au", "Au", "Au", "Au", "Au", "Au", "Au", "Au", "Au", "Au", "Au", "Au", "Au", "Au", "Au", "Au", "Au", "Au", "Au", "Au", "Au", "Au", "Au", "Au", "Au", "Au", "Au", "Au", "Au", "Au", "Au", "Au", "Au", "Au", "Au", "Au", "Au", "Au"], "positions_angstrom": [[2.415, 5.964, 5.558], [5.617, 12.568, 5.558], [4.972, 5.843, 5.5], [1.426, 12.447, 5.5], [4.18, 1.388, 5.835], [0.634, 7.992, 5.835], [2.248, 1.281, 6.33], [5.45, 7.885, 6.33], [3.934, 4.795, 6.505], [0.388, 11.399, 6.505], [0.258, 1.796, 6.384], [3.46, 8.4, 6.384], [2.578, 3.505, 6.311], [5.78, 10.109, 6.311], [5.547, 0.702, 6.677], [2.001, 7.306, 6.677], [0.606, 3.83, 6.902], [3.808, 10.434, 6.902], [5.28, 3.82, 7.237], [1.734, 10.424, 7.237], [0.734, 5.784, 7.54], [3.936, 12.388, 7.54], [3.489, 5.909, 7.842], [-0.057, 12.513, 7.842], [2.526, 1.098, 8.379], [5.728, 7.702, 8.379], [5.215, 1.204, 8.526], [1.669, 7.808, 8.526], [0.784, 3.157, 8.833], [3.986, 9.761, 8.833], [5.518, 3.1, 9.286], [1.972, 9.704, 9.286], [0.371, 6.345, 9.321], [3.573, 12.949, 9.321], [3.503, 3.527, 9.45], [-0.043, 10.131, 9.45], [5.759, 5.211, 9.581], [2.213, 11.815, 9.581], [2.142, 2.377, 9.719], [5.344, 8.981, 9.719], [3.748, 5.632, 9.854], [0.197, 12.242, 9.842], [1.709, 5.576, 10.243], [4.908, 12.175, 10.24], [0.803, 0.931, 10.492], [4.018, 7.53, 10.508], [3.51, 1.03, 10.661], [-0.037, 7.637, 10.663], [5.779, 2.89, 11.236], [2.218, 9.471, 11.216], [1.756, 2.942, 11.496], [4.95, 9.554, 11.498], [3.965, 4.913, 11.884], [0.402, 11.511, 11.838], [1.887, 4.874, 12.189], [5.08, 11.489, 12.188], [0.466, 1.43, 12.318], [3.672, 8.05, 12.328], [-0.074, 5.242, 12.684], [3.107, 11.83, 12.691], [5.774, 0.341, 12.619], [2.237, 6.958, 12.624], [5.303, 3.94, 12.624], [1.744, 10.549, 12.575], [3.772, 0.804, 12.747], [0.227, 7.379, 12.736], [1.82, 0.713, 13.154], [5.024, 7.348, 13.192], [4.205, 2.75, 13.462], [0.681, 9.403, 13.496], [0.09, 2.768, 13.506], [3.264, 9.391, 13.503], [9.807, 16.647, 15.743], [7.205, 15.181, 15.852], [11.304, 13.794, 15.813], [8.421, 19.154, 15.73], [12.47, 17.905, 15.713], [9.836, 23.224, 15.815], [7.048, 21.677, 15.785], [11.122, 20.42, 15.825], [8.305, 25.736, 15.757], [12.427, 24.523, 15.771], [11.894, 15.883, 17.669], [9.287, 14.575, 17.671], [6.637, 13.228, 17.748], [10.484, 18.5, 17.738], [7.808, 17.19, 17.696], [11.795, 22.464, 17.691], [9.117, 21.168, 17.68], [6.446, 19.812, 17.734], [10.335, 25.105, 17.761], [7.684, 23.749, 17.675], [9.897, 16.525, 19.651], [7.232, 15.204, 19.651], [11.316, 13.883, 19.651], [8.479, 19.167, 19.651], [12.562, 17.846, 19.651], [9.725, 23.129, 19.651], [7.061, 21.808, 19.651], [11.144, 20.487, 19.651], [8.307, 25.771, 19.651], [12.39, 24.45, 19.651], [11.939, 15.865, 21.701], [9.274, 14.544, 21.701], [6.609, 13.223, 21.701], [10.521, 18.506, 21.701], [7.856, 17.185, 21.701], [11.767, 22.469, 21.701], [9.102, 21.148, 21.701], [6.438, 19.827, 21.701], [10.349, 25.11, 21.701], [7.684, 23.789, 21.701]]}, "run_times": ["search of a film's placings with PET-MAD (112 atoms): 94 s on 16 vCPUs (AMD EPYC).", "r²SCAN+rVV10 relaxation of a slab, 5 runs (40 to 112 atoms): 35 to 305 s each on 16 vCPUs (AMD EPYC).", "r²SCAN+rVV10 levels of a slab (112 atoms): 105 s on 16 vCPUs (AMD EPYC)."]}